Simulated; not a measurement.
{"formula": "Ag2FeSnS4", "space_group": "I-42m", "property": "refractive index and optical absorption", "method": {"name": "r²SCAN by independent particles, moved to HSE06's gap, without excitons, local fields, phonons or spin–orbit coupling", "program": "dft", "known_error": "We have no test on magnets, and in our tests on 54 other crystals with direct gaps over 1.2 eV, it missed the refractive index measured below the gap by 3% on average."}, "notes": ["HSE06 can open a false gap in a magnetic chalcogenide, pnictide or intermetallic compound of V, Cr, Fe, Co or Ni that is really a metal, or make a real gap far too wide: in one of our tests three times the measured one.", "The onsets share the error of HSE06's gap. In our tests on 44 magnetic insulators of 3d metals, HSE06 missed the measured gap, mostly an edge of absorption, by 0.7 eV on average, and was usually too wide.", "The remaining notes are on the crystal's structure and ground state.", "r²SCAN can choose the wrong magnetic order, or give one to a crystal that really has none."], "caution": "Some of these results are doubtful; see the notes after them.", "values": {"refractive_index_at_long_wavelengths": 2.65, "electronic_permittivity": 7.01, "refractive_index_at_589_nm": 3.11, "refractive_index_at_589_nm_by_polarisation": {"across c": 3.21, "along c": 2.89}, "birefringence_at_long_wavelengths": 0.023, "birefringence_at_589_nm": 0.367, "abbe_number": null, "onset_of_direct_absorption_at_1_per_μm_eV": 1.71, "onset_above_band_gap_eV": 0.0, "onset_of_direct_absorption_at_10_per_μm_eV": 2.21, "direct_absorption_at_589_nm_per_μm": 7.7, "efficiency_of_an_ideal_solar_cell_0.5_μm_thick_by_direct_absorption_percent": 28.3}, "structure": {"cell": {"a": 5.544, "c": 11.897}, "sites": [["Ag", "4d", 0, 0.5, 0.25], ["Fe", "2a", 0, 0, 0], ["Sn", "2b", 0, 0, 0.5], ["S", "8i", 0.2408, 0.2408, 0.1139]], "relaxed_in": "r²SCAN", "starting_structure": "a calculated one from the Materials Project"}, "ground_state": {"method": "r²SCAN", "program": "dft", "energy_above_hull_meV_per_atom": 26, "magnetic_order": "antiferromagnetic"}, "notes_on_the_results": {"notes": ["Every transition is moved up by 0.97 eV, which makes the least direct gap 1.71 eV, as in HSE06. That is also its band gap.", "The transition across r²SCAN's least direct gap is weak: its Kane energy 2|p|²/m is 0.07 eV, as a mean over polarisations (0.00 across c and 0.21 along c). The first transition at that point whose mean Kane energy is 1 eV or more lies 2.44 eV higher.", "The polarisations' onsets lie close together: their spread, from where one reaches 1 per μm to where all do, is 0.05 eV.", "Up to 9 eV, the mean ε₂, smoothed, has peaks of 5.3 at 2.7 eV, 4.7 at 4.4 eV and 7.2 at 7.6 eV.", "Light of 589 nm lies above the direct gap, so the index there is the real part of a complex one, which we haven't tested and which can change fast with the wavelength. The mean index rises by 0.0727 from 656 to 486 nm, for an Abbe number of 28.9, which doesn't count, since the crystal absorbs at or near those wavelengths.", "Sunlight (AM1.5G) offers 22.1 mA/cm² above the band gap of 1.71 eV, of which a film 500 nm thick on a mirror, with no reflection at its front, absorbs 21.8. With only the radiative loss of a perfect absorber with that gap, a film's efficiency would be 28.3%. That is as uncertain as the absorption near the edge.", "The shift exceeds the gap that it corrects, so the strength of the absorption near the edge is uncertain. Where that absorption is strong, the index is uncertain too, even at long wavelengths. In a magnet one shift for all transitions is crude, and those within an ion's own shell, which colour many such crystals, are missing.", "The order of its spins splits polarisations that the given structure makes alike, so the spread of the onsets is unsure, and the birefringence may owe something to that order.", "The remaining notes are on the crystal's structure and ground state.", "Without a U, the gap in r²SCAN of a compound with moments on an open d shell can be several times too narrow."]}, "run_times": {"this_property": ["HSE06 single point with band energies (16 atoms, 25 k-points, bands at 5 k-points, spin-polarised): 6.2 min on 16 vCPUs (AMD EPYC).", "r²SCAN single point with independent-particle optics, 2 runs (16 atoms, 128 k-points, spin-polarised): 64 s (1 k-point for the optics, 34 empty bands) and 11 min (79 empty bands) on 16 vCPUs (AMD EPYC).", "Together these used 4.8 vCPU-hours."]}}